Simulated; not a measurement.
{"formula": "RbNaPtS2", "space_group": "Cmc2_1", "property": "spin–orbit splittings at the band edges", "method": {"name": "r²SCAN with spin–orbit coupling", "program": "dft", "known_error": "In our tests on 11 semiconductors with no atom heavier than tellurium, r²SCAN's split-off energies were typically 5% under the measured ones (in Carrier and Wei, arXiv:cond-mat/0403409), while its gaps are usually too narrow, and its spin splittings have had only one test against measurement (Sakano et al., arXiv:1205.3005)."}, "notes": ["The bands, and so the gap, were made self-consistent with spin–orbit coupling, with no atom moved.", "Coordinates of k are in the reciprocal axes of the conventional cell.", "The remaining notes are on the crystal's structure and ground state.", "The gap in r²SCAN is typically 20 to 30% too narrow, by our tests."], "values": {"r²SCAN_gap_without_the_coupling_eV": 1.48, "r²SCAN_gap_with_the_coupling_eV": 1.45, "valence_top_at": "near k = (0.48, 0, 0)", "conduction_bottom_at": "near k = (0.25, 0.42, 0)", "valence_spin_splitting_meV": 30, "conduction_spin_splitting_meV": 21}, "structure": {"cell": {"a": 3.626, "b": 11.325, "c": 11.67}, "sites": [["Rb", "4a", 0, 0.1684, 0], ["Na", "4a", 0, 0.4308, 0.2148], ["Pt", "4a", 0, 0.137, 0.3271], ["S", "4a", 0, 0.2761, 0.7262], ["S", "4a", 0, 0.4467, 0.9296]], "relaxed_in": "r²SCAN", "starting_structure": "a calculated one, made by putting other elements into a structure from the Materials Project or the Crystallography Open Database and relaxing it with the learned potential PET-OMat"}, "ground_state": {"method": "r²SCAN", "program": "dft", "energy_above_hull_meV_per_atom": 32, "magnetic_order": "none"}, "notes_on_the_results": {"notes": ["Without the coupling, neither edge is a threefold level that lies clear of the other bands, so no split-off energy is given.", "Spins at the valence edge: the band's two branches lie 30 meV apart, with their spins along [0 1 0]. The edge is a valley away from the k-points at which time reversal makes them meet, so it has no linear coefficient. Of such points the band comes nearest to the edge at the zone-boundary point k = (0.5, 0.5, 0), 25 meV lower, near which its branches part by 2αk, with α of 0.10 eV Å roughly along [3 −2 0], 0.07 roughly along [3 1 0], and under 0.05 at right angles to both.", "Spins at the conduction edge: the band's two branches lie 21 meV apart. The edge is a valley away from the k-points at which time reversal makes them meet, so it has no linear coefficient."]}, "run_times": {"this_property": ["r²SCAN+SOC single point with band energies (10 atoms, 48 k-points, with a search for the band edges over many further k-points): 16 s on 16 vCPUs (AMD EPYC)."]}}